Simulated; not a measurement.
{"formula": "Mn2HfTiO6", "space_group": "R3", "property": "electric field gradients and quadrupole couplings", "method": {"name": "r²SCAN+U (U = 1.7 eV on Mn and 1.4 eV on Ti)", "program": "dft", "known_error": "In our tests on 74 crystals, none a known magnet or with a U, 83 quadrupole couplings lay typically 10% from the measured ones, but small ones can be far off, and in four salts with nearly degenerate d orbitals Fe's Mössbauer splittings were mostly 1.6 to 3 times too large."}, "notes": ["The gradients are for atoms at rest. Vzz is the tensor's principal value of largest size. A coupling is the size of eQVzz/h, for the isotope's tabulated quadrupole moment Q (Stone, IAEA, INDC(NDS)-0833, 2021). A site's number counts its element's sites in the structure's order.", "Spin–orbit coupling is left out, which can move the gradients at and beside Hf. In our tests it moved some heavy elements' by next to nothing, and Bi's in Bi₂Se₃ by over half.", "The gradients are those of the magnetic state, whose order, uneven filling of the orbitals or slight distortion can give a site a gradient or an asymmetry that the structure's symmetry forbids. Where it makes a site's atoms differ, the largest is given. An NQR line leaves out the hyperfine field of that order, which would split it.", "The remaining notes are on the crystal's structure and ground state.", "In our tests on oxides of divalent Mn or Ni, the gap in r²SCAN with a U was mostly too narrow, by up to 1.8 eV.", "r²SCAN+U can choose the wrong magnetic order, or give one to a crystal that really has none."], "values": {"sites": {"Mn1": {"Vzz_1e21_V_per_m2": 2.61, "asymmetry": 0.0, "Vzz_axis": "along c", "isotope": "55Mn", "quadrupole_coupling_size_MHz": 20.8, "highest_NQR_line_MHz": 6.25}, "Mn2": {"Vzz_1e21_V_per_m2": 4.68, "asymmetry": 0.0, "Vzz_axis": "along c", "isotope": "55Mn", "quadrupole_coupling_size_MHz": 37.4, "highest_NQR_line_MHz": 11.2}, "Hf": {"Vzz_1e21_V_per_m2": 6.78, "asymmetry": 0.0, "isotope": "177Hf", "quadrupole_coupling_size_MHz": 552, "highest_NQR_line_MHz": 118}, "Ti": {"Vzz_1e21_V_per_m2": 1.28, "asymmetry": 0.0, "isotope": "49Ti", "quadrupole_coupling_size_MHz": 7.65, "highest_NQR_line_MHz": 1.64}, "O1": {"Vzz_1e21_V_per_m2": -2.01, "asymmetry": 0.61, "isotope": "17O", "quadrupole_coupling_size_MHz": 1.25, "highest_NQR_line_MHz": 0.352}, "O2": {"Vzz_1e21_V_per_m2": -2.06, "asymmetry": 0.21, "isotope": "17O", "quadrupole_coupling_size_MHz": 1.28, "highest_NQR_line_MHz": 0.38}}}, "structure": {"cell": {"a": 5.298, "c": 14.039}, "sites": [["Mn", "3a", 0, 0, 0], ["Mn", "3a", 0, 0, 0.4982], ["Hf", "3a", 0, 0, 0.7177], ["Ti", "3a", 0, 0, 0.2178], ["O", "9b", 0.0483, 0.3365, 0.2829], ["O", "9b", 0.0561, 0.6976, 0.7864]], "relaxed_in": "r²SCAN+U (U = 1.7 eV on Mn and 1.4 eV on Ti)", "starting_structure": "a calculated one from the Alexandria database"}, "ground_state": {"method": "r²SCAN+U", "program": "dft", "energy_above_hull_meV_per_atom": 36, "magnetic_order": "ferrimagnetic"}, "notes_on_the_results": {"notes": ["By Löwdin's projections, Mn1's d orbitals hold 5.23 electrons, and dxy + dx²−y² − (dxz + dyz)/2 − dz² is +0.01, with z along the axis of Vzz; Mn2's d orbitals hold 5.24 electrons, and dxy + dx²−y² − (dxz + dyz)/2 − dz² is +0.03, with z along the axis of Vzz. These counts move charge from anions to cations, so they compare only between sites with like neighbours, and to about 0.03 electron. A positive imbalance makes Vzz more positive, but uneven p orbitals, which aren't counted, often outweigh it.", "The remaining notes are on the crystal's structure and ground state.", "Its opposed Mn moments are equal, as in an antiferromagnet, and it counts as ferrimagnetic only because no symmetry relates their sites."]}, "run_times": {"this_property": ["r²SCAN+U single point with electric field gradients (10 atoms, 432 k-points, spin-polarised): 22 s on 16 vCPUs (AMD EPYC).", "r²SCAN+U single point (10 atoms, 432 k-points, spin-polarised): 22 s on 16 vCPUs (AMD EPYC).", "Together these used 12 vCPU-minutes."]}}